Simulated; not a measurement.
{"material": "amorphous SiO₂/largely crystalline HfO₂ with an oxide layer of 75% Zr and 25% Ce", "family": "dipole layers between amorphous silica and largely crystalline hafnia", "design": {"dopant": "Ce", "codopant": "Zr", "share": 75}, "added_cations_1e14_per_cm2": {"Ce": 1.81, "Zr": 5.44}, "method": "Learned potentials made this structure. NEP89 quenched the two films, and PET-MAD relaxed them, and then, with every mass set to 25 u, melted the middle of the stack at 5000 K, held it at 3200 K for 4.5 ps, cooled it to 1400 K in 9 ps and then to 100 K, and relaxed it. r²SCAN at 500 eV (PAW, Γ point, dipole correction) then relaxed it for up to 12 steps, towards 0.12 eV/Å. Atoms tagged 0 stayed where the potentials put them, and those tagged 2 moved as one body. The undoped stacks' and crystalline oxides' values were calculated beforehand in the DFT code, with the same PAW files. A threshold shift is the vacuum step of a blank, which is the same stack with a layer of HfO₂, less this stack's.", "check_against_measurements": "This method missed its check: for six elements, differences between mean shifts were 0.32 V off, where 0.25 was allowed and predicting no change gives 0.44. That supports a large change's direction, and not its size. The other quantities are unchecked. No measured shift was compared for Ce. No measured shift was compared for Zr.", "limits": "There is no silicon channel, gate metal or fixed charge, and the layer was put at the interface by hand. The potentials have no explicit long-range electrostatics. PET-MAD's energies favour large dipoles more than r²SCAN's do, so it probably exaggerates differences between layers. The slab's free faces can set its gap. The melt's height is fixed by an assumed volume for each oxide, which the added thickness mostly repeats.", "note": "This is one small glass. Its step scatters from glass to glass by 0.6 to 1.2 V, depending on the layer, so only the mean of many is a prediction. A state's shares are as the DFT code divides it among the atoms, and another division would give other shares.", "zero_of_the_shifts": "The blank only adds HfO₂ to HfO₂, which should shift nothing, yet its vacuum step lies 0.26 ± 0.05 V from that of the stack with no layer, for an unknown cause. So the zero of these shifts is unsure by about that much, and those from the blank were mostly more negative than the measured ones.", "threshold_shift_of_all_cells_V": {"mean": -0.289, "standard_error": 0.06, "cells": 124, "mean_from_the_stack_with_no_layer": -0.02}, "r2SCAN": {"vacuum_step_hafnia_less_silica_eV": -1.231, "slab_gap_eV": 1.255, "highest_filled_state_shares": {"O": 0.95, "Si": 0.0, "Hf": 0.05, "Zr": 0.0, "Ce": 0.0}, "lowest_empty_state_shares": {"O": 0.04, "Si": 0.0, "Hf": 0.0, "Zr": 0.0, "Ce": 0.96}, "threshold_shift_V": 0.002, "largest_force_left_eV_per_angstrom": 0.228, "dopants": {"Ce": {"effective_coordination_number": 4.59, "oxygen_bond_angstrom": 2.221, "share_of_its_oxygens_on_Si": 0.0, "share_of_its_oxygens_on_Hf": 0.82}, "Zr": {"effective_coordination_number": 4.66, "oxygen_bond_angstrom": 2.038, "share_of_its_oxygens_on_Si": 0.17, "share_of_its_oxygens_on_Hf": 0.62}}, "Si_O_Si_bridges": 44, "oxygens_on_one_Si": 8, "O_O_bonds": 0}, "structure_from_the_learned_potentials": {"cell_angstrom": [10.5, 10.5, 29.0], "elements": "O Si O O Si Si O O O O O Si O Si O Si O O Si O O O O Si Si O Si O Si O Si O O O Si Si O O Si O O O Si O Si O Si Si Si O O O Si Si O O O Si O O O O O O O Si O O O O O O O O O Hf Hf O O O O O O O O Hf O O O O O O O Hf O O O O O O Hf Hf O O O O Hf O Hf Hf O O O Hf Hf O O O O Hf O O O Hf O Hf O O O Hf Hf Hf O Hf O Hf O Hf Hf Hf Hf O O Hf Zr Zr O O O Ce Zr O O Zr O O O O O Ce O Zr O O O Zr O O", "tags": "100000110010011000101101101111001010101110010001001100001110001000001010212211122222122112221212211112211111122111121221112122222222221111221111111111111111111111111111", "positions_angstrom": [[8.408, 9.428, 9.494], [5.124, 1.172, 6.1], [5.323, 3.706, 8.438], [8.865, 1.651, 5.803], [7.66, 2.62, 6.322], [10.136, 1.412, 6.773], [7.549, 1.601, 12.31], [3.629, 0.653, 10.217], [8.237, 4.099, 6.07], [4.528, 6.225, 8.444], [3.495, 8.244, 12.122], [8.641, 9.618, 7.93], [7.549, 8.554, 5.079], [3.419, 1.21, 11.748], [2.864, 2.731, 11.8], [0.167, 6.698, 8.464], [8.772, 8.165, 7.228], [3.753, 8.69, 8.905], [2.889, 10.008, 9.313], [9.89, 0.076, 7.652], [9.591, 4.276, 9.937], [4.913, 1.282, 12.398], [0.75, 8.021, 7.668], [8.048, 5.904, 13.335], [2.135, 9.127, 11.941], [2.434, 0.303, 7.964], [7.257, 8.837, 10.463], [8.047, 8.209, 11.715], [2.141, 3.715, 10.739], [3.268, 4.396, 9.818], [5.025, 7.752, 8.489], [9.002, 6.321, 5.26], [6.166, 1.933, 10.169], [10.246, 2.674, 7.802], [9.137, 1.574, 11.847], [6.013, 2.256, 8.635], [0.859, 8.473, 12.697], [3.163, 4.462, 7.041], [10.157, 2.839, 9.425], [1.18, 4.868, 11.422], [6.325, 10.005, 11.092], [3.552, 1.296, 5.72], [1.809, 5.321, 6.739], [2.47, 0.148, 12.52], [9.44, 5.14, 6.288], [1.423, 5.681, 8.292], [2.34, 0.419, 6.354], [10.204, 5.4, 10.931], [8.935, 7.883, 5.62], [7.305, 10.165, 7.206], [1.784, 9.377, 10.34], [9.916, 2.754, 12.596], [4.047, 4.688, 8.433], [1.264, 8.144, 6.119], [5.156, 1.198, 7.738], [0.493, 4.634, 6.018], [6.226, 7.889, 9.617], [6.249, 1.065, 11.52], [9.275, 1.737, 10.216], [9.471, 5.82, 7.766], [0.996, 1.225, 5.949], [10.416, 8.448, 5.216], [9.261, 5.681, 12.217], [2.024, 6.709, 5.872], [6.22, 2.295, 5.61], [6.49, 9.203, 6.158], [7.465, 2.416, 7.926], [5.609, 8.139, 7.013], [10.329, 6.79, 10.048], [2.268, 9.375, 5.832], [1.212, 2.737, 9.854], [5.518, 10.246, 5.423], [4.572, 5.015, 23.871], [3.274, 1.729, 19.576], [7.056, 10.264, 22.104], [8.531, 3.264, 23.491], [1.334, 8.433, 18.15], [2.689, 9.854, 18.75], [10.391, 5.258, 15.725], [1.806, 3.261, 22.105], [4.574, 8.513, 23.868], [7.053, 3.265, 22.108], [9.778, 3.273, 21.903], [4.574, 1.514, 23.868], [0.44, 5.04, 20.232], [5.941, 5.015, 22.398], [4.531, 10.266, 21.911], [2.68, 6.994, 17.736], [8.069, 10.199, 18.077], [1.806, 6.761, 22.107], [2.132, 1.509, 23.918], [9.826, 1.516, 23.857], [5.51, 0.021, 18.104], [0.693, 5.012, 22.39], [0.166, 10.385, 18.217], [7.386, 8.515, 23.919], [2.131, 5.009, 23.92], [8.407, 1.497, 19.944], [8.327, 8.478, 19.982], [5.729, 1.499, 20.241], [1.617, 1.341, 18.548], [0.696, 8.51, 22.388], [4.528, 6.766, 21.913], [5.894, 4.744, 20.302], [4.198, 6.904, 14.7], [5.659, 3.233, 18.199], [9.441, 8.853, 13.005], [5.678, 6.581, 18.465], [6.946, 1.569, 18.499], [0.696, 1.51, 22.387], [7.387, 1.513, 23.918], [4.1, 0.856, 15.557], [8.736, 7.093, 14.294], [9.395, 10.223, 19.824], [4.449, 3.41, 19.857], [2.132, 8.512, 23.919], [9.291, 2.421, 15.448], [7.055, 6.764, 22.109], [1.809, 10.262, 22.102], [6.969, 3.418, 15.523], [0.226, 6.566, 18.168], [5.595, 8.799, 20.141], [9.825, 5.016, 23.864], [1.72, 5.051, 18.326], [9.826, 8.513, 23.859], [8.532, 6.762, 23.492], [4.526, 3.27, 21.913], [9.779, 6.765, 21.903], [7.384, 5.014, 23.921], [3.277, 3.26, 23.497], [8.532, 10.263, 23.489], [5.943, 1.514, 22.397], [9.782, 10.265, 21.903], [3.278, 10.26, 23.494], [0.452, 8.469, 20.052], [9.655, 3.276, 19.762], [0.398, 1.471, 20.268], [6.694, 8.414, 18.508], [3.278, 6.76, 23.497], [5.944, 8.515, 22.396], [4.378, 10.398, 19.771], [3.075, 4.746, 19.642], [5.808, 8.406, 16.662], [6.961, 4.943, 18.581], [5.649, 10.325, 15.821], [9.488, 6.854, 16.29], [8.224, 3.236, 18.137], [8.202, 6.861, 17.974], [5.805, 9.354, 14.053], [4.578, 6.299, 16.614], [10.332, 3.67, 14.343], [5.11, 3.425, 15.058], [1.774, 1.55, 16.629], [9.503, 6.747, 19.823], [8.875, 9.783, 14.72], [3.006, 4.336, 16.89], [0.664, 3.245, 18.383], [9.663, 0.107, 12.212], [8.078, 4.461, 14.12], [9.505, 0.414, 16.229], [8.464, 5.016, 19.944], [5.112, 7.772, 13.215], [6.988, 1.406, 16.284], [6.555, 6.326, 12.93], [1.735, 3.236, 14.388], [3.176, 2.713, 15.599], [6.762, 5.104, 16.508], [0.14, 8.491, 16.461]]}, "structure_after_r2SCAN": {"cell_angstrom": [10.5, 10.5, 29.0], "elements": "O Si O O Si Si O O O O O Si O Si O Si O O Si O O O O Si Si O Si O Si O Si O O O Si Si O O Si O O O Si O Si O Si Si Si O O O Si Si O O O Si O O O O O O O Si O O O O O O O O O Hf Hf O O O O O O O O Hf O O O O O O O Hf O O O O O O Hf Hf O O O O Hf O Hf Hf O O O Hf Hf O O O O Hf O O O Hf O Hf O O O Hf Hf Hf O Hf O Hf O Hf Hf Hf Hf O O Hf Zr Zr O O O Ce Zr O O Zr O O O O O Ce O Zr O O O Zr O O", "tags": "100000110010011000101101101111001010101110010001001100001110001000001010212211122222122112221212211112211111122111121221112122222222221111221111111111111111111111111111", "positions_angstrom": [[8.425, 9.385, 9.495], [5.124, 1.172, 6.1], [5.323, 3.706, 8.438], [8.865, 1.651, 5.803], [7.66, 2.62, 6.322], [10.136, 1.412, 6.773], [7.576, 1.58, 12.297], [3.637, 0.634, 10.208], [8.237, 4.099, 6.07], [4.528, 6.225, 8.444], [3.555, 8.222, 12.106], [8.641, 9.618, 7.93], [7.549, 8.554, 5.079], [3.435, 1.173, 11.736], [2.899, 2.7, 11.775], [0.167, 6.698, 8.464], [8.772, 8.165, 7.228], [3.753, 8.69, 8.905], [2.886, 9.998, 9.306], [9.89, 0.076, 7.652], [9.603, 4.231, 9.924], [4.926, 1.233, 12.398], [0.75, 8.021, 7.668], [8.132, 5.738, 13.355], [2.181, 9.082, 11.931], [2.434, 0.303, 7.964], [7.252, 8.82, 10.451], [7.939, 8.142, 11.734], [2.152, 3.671, 10.723], [3.261, 4.385, 9.809], [5.025, 7.752, 8.489], [9.002, 6.321, 5.26], [6.157, 1.962, 10.178], [10.246, 2.674, 7.802], [9.156, 1.473, 11.801], [6.013, 2.256, 8.635], [0.904, 8.409, 12.675], [3.163, 4.462, 7.041], [10.165, 2.793, 9.422], [1.189, 4.816, 11.419], [6.344, 10.023, 11.033], [3.552, 1.296, 5.72], [1.809, 5.321, 6.739], [2.491, 0.11, 12.524], [9.44, 5.14, 6.288], [1.423, 5.681, 8.292], [2.34, 0.419, 6.354], [10.223, 5.357, 10.904], [8.935, 7.883, 5.62], [7.305, 10.165, 7.206], [1.795, 9.359, 10.343], [10.027, 2.613, 12.507], [4.047, 4.688, 8.433], [1.264, 8.144, 6.119], [5.156, 1.198, 7.738], [0.493, 4.634, 6.018], [6.212, 7.878, 9.617], [6.262, 1.061, 11.506], [9.278, 1.666, 10.175], [9.471, 5.82, 7.766], [0.996, 1.225, 5.949], [10.416, 8.448, 5.216], [9.265, 5.652, 12.16], [2.024, 6.709, 5.872], [6.22, 2.295, 5.61], [6.49, 9.203, 6.158], [7.465, 2.416, 7.926], [5.609, 8.139, 7.013], [10.347, 6.764, 10.051], [2.268, 9.375, 5.832], [1.22, 2.686, 9.851], [5.518, 10.246, 5.423], [4.92, 4.728, 23.764], [3.657, 1.451, 19.351], [7.404, 9.976, 21.996], [8.879, 2.977, 23.383], [1.705, 8.15, 18.089], [3.057, 9.558, 18.672], [10.637, 5.084, 15.539], [2.154, 2.974, 21.998], [4.922, 8.226, 23.761], [7.401, 2.978, 22.001], [10.126, 2.985, 21.796], [4.922, 1.226, 23.761], [0.787, 4.766, 20.111], [6.289, 4.728, 22.291], [4.879, 9.979, 21.804], [3.041, 6.678, 17.672], [8.466, 9.982, 17.944], [2.154, 6.473, 22.0], [2.48, 1.222, 23.811], [10.174, 1.229, 23.75], [5.905, -0.316, 18.039], [1.041, 4.724, 22.283], [0.535, 10.058, 18.179], [7.734, 8.228, 23.812], [2.479, 4.721, 23.813], [8.766, 1.229, 19.851], [8.666, 8.199, 19.847], [6.084, 1.217, 20.133], [1.939, 1.05, 18.458], [1.044, 8.223, 22.28], [4.876, 6.479, 21.805], [6.244, 4.468, 20.181], [4.315, 6.89, 14.681], [6.0, 2.955, 18.094], [9.468, 8.708, 12.953], [6.028, 6.349, 18.358], [7.309, 1.301, 18.388], [1.044, 1.223, 22.28], [7.735, 1.226, 23.811], [4.234, 0.564, 15.763], [8.847, 6.918, 14.293], [9.73, 9.947, 19.728], [4.807, 3.116, 19.754], [2.48, 8.225, 23.811], [9.528, 2.147, 15.337], [7.403, 6.476, 22.001], [2.157, 9.974, 21.994], [7.104, 3.132, 15.38], [0.565, 6.306, 18.046], [5.955, 8.515, 20.042], [10.172, 4.729, 23.757], [2.055, 4.77, 18.276], [10.174, 8.225, 23.752], [8.88, 6.475, 23.384], [4.874, 2.982, 21.806], [10.127, 6.478, 21.795], [7.732, 4.726, 23.814], [3.625, 2.973, 23.39], [8.88, 9.975, 23.381], [6.291, 1.226, 22.289], [10.13, 9.977, 21.795], [3.626, 9.973, 23.387], [0.802, 8.164, 19.974], [9.979, 3.011, 19.656], [0.776, 1.177, 20.154], [7.045, 8.174, 18.402], [3.626, 6.473, 23.39], [6.292, 8.227, 22.289], [4.738, 10.119, 19.686], [3.44, 4.457, 19.544], [6.121, 8.145, 16.54], [7.278, 4.672, 18.466], [5.876, 10.102, 15.796], [9.842, 6.706, 16.17], [8.569, 2.968, 18.046], [8.536, 6.604, 17.805], [5.958, 9.248, 13.972], [4.907, 6.129, 16.519], [10.515, 3.451, 14.273], [5.257, 3.085, 14.881], [1.72, 1.137, 16.463], [9.85, 6.474, 19.712], [9.179, 9.526, 14.744], [3.239, 3.946, 16.813], [1.002, 2.949, 18.295], [9.597, -0.026, 12.165], [8.238, 4.262, 14.064], [10.108, 0.183, 16.126], [8.806, 4.759, 19.812], [5.212, 7.675, 13.146], [7.16, 1.194, 16.188], [6.618, 6.151, 13.028], [1.904, 2.941, 14.327], [3.379, 2.42, 15.499], [6.892, 4.794, 16.4], [0.596, 8.271, 16.357]]}, "run_times": ["melt and quench of 2 cells with the learned potential PET-MAD, 64 runs (168 atoms): 2,177 to 7,781 s each on 4 vCPUs (AMD EPYC, Intel Xeon).", "r²SCAN relaxation, 128 runs (168 atoms): 385 to 3,536 s each on 16 vCPUs (AMD EPYC, Intel Xeon).", "HSE06 single point, 4 runs (168 atoms): 550 to 2,776 s each on 16 vCPUs (AMD EPYC, Intel Xeon)."]}